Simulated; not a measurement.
{"fragment": "Co", "formula": "Co", "covered_by": "Si*, 18 in the cell, or 16.1 a nm²", "face": "CoSi₂(111)", "about": "Part of a network of reactions for the thermal atomic layer deposition of CoSi2 on itself. The slab was cut from the crystal at rev-vdW-DF2's lattice (a = 5.349 Å), and is 10.7 Å thick, with its lowest 50% of atoms held and Si outermost. In rev-vdW-DF2 it had the lowest surface energy of 18 endings of 9 low-index faces that aren't polar, each in its smallest cell, at chemical potentials midway between those of the film's equilibria with its two neighbouring solids. In rev-vdW-DF2's tests of this slab with Cl, CO and an adatom, a finer k-mesh than the energies' moved an energy of adsorption by up to 0.02 eV (1.6%), a wider cell (where the site was the same) by 0.01 eV (1.2%), and more held layers by 0.09 eV (7.5%), where the percentages are of those energies' mean size.", "method": "Plane-wave PAW DFT in our DFT code. rev-vdW-DF2 made the structures and vibrations, from starts that learned potentials proposed, and r²SCAN+rVV10, optB88-vdW and RPBE are single points on those structures. optB88-vdW is close kin to rev-vdW-DF2, so their agreement shows little. RPBE has no dispersion, so it binds large fragments too weakly, to the slab and to each other. A star marks what is adsorbed. Energies are electronic, with no zero-point energy unless they say so. PET-MAD ran with D3 dispersion. The slab is Co36Si72, with its lowest 54 atoms held, in a cell of 1.12 nm² by 27.5 Å, with a dipole correction. Its k-mesh is 2×2 shifted for structures and 3×3 shifted for energies, which are extrapolated from a Gaussian smearing of 0.2 eV. Each energy had a search for lower electronic states. rev-vdW-DF2's also tested for a magnet, and the other methods have spin only where it found one. In a bond or a structure the slab's atoms are marked (s) and the layer's (l), and z is from the slab's highest atom under the layer alone. Atoms count as bonded within 1.22 times the sum of their covalent radii plus 0.1 Å, and hollows of different stacking aren't told apart. Wavenumbers are with the slab held still, so by the reduced mass the stretch of a bond to one of its atoms is too low, by up to about half where that atom is much the lighter. The layer is held still too, so the stretch of a heavy atom's bond to one of its light atoms can be several times too low. The layer serves as the surface. Its atoms stay near their places in the lowest arrangement found in which all touch the slab, and none of the slab's moves by over about 1.8 Å. Each energy is taken against that layer alone. Whatever the equation names is added to the whole layer. Whether such a layer would form, or last at a process's temperature, isn't tested here.", "the_layer_alone_in_rev-vdW-DF2": {"copies_by_their_bonds": {"Si to 1 Si": 9, "Si to 1 Co and 3 Si": 9}, "contacts_of_bonding_length_between_copies": {"Si–Si": 27}}, "known_errors": ["Against 9 binding energies of H, O and small molecules on Ru, Rh and Ir, derived from measurements, the mean absolute error was 0.33 eV (29% of the mean size) in rev-vdW-DF2, 0.49 (43%) in r²SCAN+rVV10, 0.33 (29%) in optB88-vdW and 0.29 (25%) in RPBE. In rev-vdW-DF2, all of them were too strong. RPBE's error is mostly that of NH₃ and two alkanes, which it binds too weakly or not at all. In rev-vdW-DF2, 7 differences between them of over 0.2 eV (0.61 on average) were 25% off, and 100% had the right sign. So rev-vdW-DF2 missed our pass mark (0.2 eV and 25%, with differences under 50% off and 85% right in sign). Trends between faces are barely tested. No measured case had a halogen, a precursor or a large ligand, or was on Mo or a compound.", "That check is of clean faces. Among spectators only two values were checked, water's binding among O on Ru and CO's barrier to burning among O on Rh (with 0.44 of a layer, against the measured 0.5), and the mean absolute error was 0.18 eV (20% of the mean size) in rev-vdW-DF2, 0.33 (37%) in r²SCAN+rVV10, 0.18 (21%) in optB88-vdW and 0.27 (30%) in RPBE. These are too few for a pass.", "A lower arrangement may exist. A fragment that is no step's reactant has seldom had such a start.", "Of 161 random states and tops on covered faces, a search twice as long from another seed found one lower by over 0.1 eV for 29 (18%), by 1.12 eV at most, and only a higher one for 25. It found one for 1 of the 2 that had none.", "In 14 random cases with no spin in the narrower cells, VASP's r²SCAN+rVV10 gave the saddles' heights over their two ends within 0.008 eV of this program's on average (1.0% of their mean size), and 0.04 eV at worst."], "search": "The learned potential PET-MAD relaxed 32 starts. Another learned potential relaxed the lowest again, with more starts. DFT relaxed 2 of the proposed structures.", "reaction": "Co(solid) → Co*", "its_energy_eV": {"covered": {"rev-vdW-DF2": 0.42, "r²SCAN+rVV10": 0.69, "optB88-vdW": 0.53, "RPBE": 0.37, "range": "0.32 eV, 64% of their mean size (0.27 eV without RPBE)", "signs": "agree"}, "clean": {"rev-vdW-DF2": -0.24, "r²SCAN+rVV10": -0.29, "optB88-vdW": -0.21, "RPBE": -0.38}}, "rise_from_the_clean_face_eV": {"rev-vdW-DF2": 0.66, "r²SCAN+rVV10": 0.98, "optB88-vdW": 0.74, "RPBE": 0.75, "range": "0.32 eV, 41% of their mean size (0.32 eV without RPBE)", "signs": "agree"}, "in_rev-vdW-DF2": {"bonded": "Co to 6 Si", "bonded_on_the_clean_face": "Co to 3 Co and 4 Si", "bonds_to_the_slab_Å": {"Co1–Si(l)": [2.23, 2.25, 2.25, 2.42, 2.43, 2.43]}, "bader_charge_e": -0.32, "work_function_eV": {"the_layer_alone": 5.13, "with_it": 5.12}, "wavenumbers_cm-1": "160 210 216", "structure_Å": "Co1 0.00 0.00 2.80; Si(l) 0.01 2.09 1.56; Si(l) 1.79 -1.04 1.56; Si(l) -1.93 1.12 2.76; Si(l) 1.94 1.13 2.73; Si(l) -0.01 -2.25 2.73; Si(l) -1.80 -1.05 1.56"}, "run_times": ["a search for a fragment's layers with the learned potential PET-MAD (134 atoms): 4,875 s on 16 vCPUs (AMD EPYC).", "anneals by molecular dynamics, and relaxations with a learned potential, and not DFT (126 atoms): 145 s on one shared H100.", "relaxations with a learned potential, and not DFT, 2 runs (126 to 127 atoms): 2 to 5 s each on one shared H100.", "rev-vdW-DF2 relaxation of a slab in our DFT code, 4 runs (126 to 127 atoms): 55 to 259 s each on 16 vCPUs (AMD EPYC, Intel Xeon).", "rev-vdW-DF2 single point on a slab in our DFT code, with a search for lower electronic states, 4 runs (126 to 127 atoms): 25 to 518 s each on 16 vCPUs (AMD EPYC, Intel Xeon).", "a search for a fragment's poses with the learned potential PET-MAD (127 atoms): 106 s on 16 vCPUs (Intel Xeon).", "r²SCAN+rVV10 single point on a slab in our DFT code, with a search for lower electronic states, 2 runs (126 to 127 atoms): 188 to 359 s each on 16 vCPUs (AMD EPYC, Intel Xeon).", "optB88-vdW single point on a slab in our DFT code, with a search for lower electronic states, 2 runs (126 to 127 atoms): 59 to 121 s each on 16 vCPUs (AMD EPYC, Intel Xeon).", "RPBE single point on a slab in our DFT code, with a search for lower electronic states, 2 runs (126 to 127 atoms): 40 to 60 s each on 16 vCPUs (AMD EPYC).", "rev-vdW-DF2 force constants of an adsorbate by finite differences in our DFT code (127 atoms): 283 s on 16 vCPUs (Intel Xeon)."]}